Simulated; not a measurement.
{"formula": "YMn2AlC", "space_group": "Cmcm", "property": "altermagnetism and spin splitting", "method": {"name": "r²SCAN", "program": "dft", "known_error": "Its classing of a given order agreed with a second analysis for all 137 antiferromagnets in our tests, so it is as sure as the calculated order and structure."}, "notes": ["These values belong to the calculated collinear order, which may well not be the real one, and another order would have others.", "The remaining notes are on the crystal's structure and ground state.", "r²SCAN can give a metal moments that are too large, or that the real one lacks, and can choose the wrong order."], "structure": {"cell": {"a": 3.842, "b": 10.968, "c": 7.275}, "sites": [["Y", "4c", 0, 0.456, 0.25], ["Mn", "8f", 0, 0.1642, 0.0617], ["Al", "4c", 0, 0.7364, 0.25], ["C", "4a", 0, 0, 0]], "relaxed_in": "r²SCAN", "starting_structure": "a calculated one from the Alexandria database"}, "values": {"is_altermagnet": false, "largest_spin_moment_within_a_sphere_μB": 2.44, "best_other_order_less_best_altermagnet_meV_per_magnetic_atom": -131}, "ground_state": {"method": "r²SCAN", "program": "dft", "energy_above_hull_meV_per_atom": 75, "magnetic_order": "antiferromagnetic"}, "notes_on_the_results": {"notes": ["In the calculated order, spins are parallel out to 2.74 Å, and opposed in all of the Mn–Mn pairs at 2.83 Å and in none at 3.71 Å. The real crystal's pattern can be another.", "It isn't an altermagnet, since a translation takes one spin's atoms to the other's, which makes the two spins' bands the same at every k-point. Of the orders that were searched, the best altermagnet lies 131 meV per Mn higher. That compares the best order of each sort on the structure and k-points of the search's rougher runs, and so leaves out what each gains by relaxing."]}}